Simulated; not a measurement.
{"formula": "Y2MgRh4Sn3", "space_group": "P-4m2", "property": "Mössbauer parameters", "of": {"nucleus": "119Sn"}, "method": {"name": "r²SCAN", "program": "dft", "known_error": "In our tests its isomer shifts missed 27 measured ones by 0.12 mm/s on average, and its splittings were typically a quarter off, and too large for tin(II)."}, "notes": ["The parameters are for atoms at rest. Velocities are for the γ ray of 23.87 keV. The splitting has the sign of eQVzz, for the excited level's tabulated quadrupole moment Q of −132 mb (Stone, IAEA, INDC(NDS)-0833, 2021). A site's number counts its element's sites in the structure's order.", "The isomer shift is against CaSnO₃ or SnO₂, from the density at the nucleus by a straight line that is fitted to the measured shifts of 27 sites. How well it ranks similar crystals hasn't been tested.", "Spin–orbit coupling is left out, which can move the gradients at and beside Sn. In our tests it moved some heavy elements' by next to nothing, and Bi's in Bi₂Se₃ by over half."], "structure": {"cell": {"a": 4.245, "c": 11.298}, "sites": [["Y", "2g", 0, 0.5, 0.2491], ["Mg", "1a", 0, 0, 0], ["Rh", "1c", 0.5, 0.5, 0.5], ["Rh", "1d", 0, 0, 0.5], ["Rh", "2g", 0, 0.5, 0.858], ["Sn", "1b", 0.5, 0.5, 0], ["Sn", "2g", 0, 0.5, 0.6307]], "relaxed_in": "r²SCAN", "starting_structure": "a guess, made by putting other elements into a known structure and scaling its cell"}, "values": {"sites": {"Sn1": {"isomer_shift_mm_per_s": 1.58, "quadrupole_splitting_mm_per_s": 0.32, "Vzz_1e21_V_per_m2": -3.84, "asymmetry": 0, "Vzz_axis": "along c"}, "Sn2": {"isomer_shift_mm_per_s": 1.6, "quadrupole_splitting_mm_per_s": 0.6, "Vzz_1e21_V_per_m2": -7.17, "asymmetry": 0.09, "Vzz_axis": "along c (towards a neighbouring Rh)"}}, "mean_isomer_shift_mm_per_s": 1.6}, "ground_state": {"method": "r²SCAN", "program": "dft", "energy_above_hull_meV_per_atom": 128, "magnetic_order": "none"}, "notes_on_the_results": {"notes": ["By Löwdin's projections, Sn1's valence shell holds 1.43 s and 3.17 p electrons, of which the p orbital along the axis of Vzz holds 1.05 electrons, and the two across it 1.06 each on average; Sn2's valence shell holds 1.33 s and 2.92 p electrons, of which the p orbital along the axis of Vzz holds 0.98 electrons, and the two across it 0.97 each on average. These counts move charge from anions to cations, so they compare only between sites with like neighbours, and to about 0.03 electron. In our tests an imbalance of under 0.2 electron followed the gradient poorly. In a few test crystals an s electron was worth about +3.6 mm/s of shift, and a p electron −0.4."]}, "run_times": {"this_property": ["r²SCAN single point with electric field gradients, 2 runs (10 atoms): 19 s (968 k-points) and 26 s (1,960 k-points) on 16 vCPUs (AMD EPYC).", "r²SCAN single point (10 atoms, 432 k-points): 44 s on 4 vCPUs (AMD EPYC).", "Together these used 15 vCPU-minutes."]}}